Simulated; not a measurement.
{"formula": "V2S3", "space_group": "P-1", "property": "electric field gradients and quadrupole couplings", "method": {"name": "r²SCAN", "program": "dft", "known_error": "In our tests on 74 crystals, none a known magnet or with a U, 83 quadrupole couplings lay typically 10% from the measured ones, but small ones can be far off, and in four salts with nearly degenerate d orbitals Fe's Mössbauer splittings were mostly 1.6 to 3 times too large."}, "notes": ["The gradients are for atoms at rest. Vzz is the tensor's principal value of largest size. A coupling is the size of eQVzz/h, for the isotope's tabulated quadrupole moment Q (Stone, IAEA, INDC(NDS)-0833, 2021). A site's number counts its element's sites in the structure's order.", "The gradients are those of the magnetic state, whose order, uneven filling of the orbitals or slight distortion can give a site a gradient or an asymmetry that the structure's symmetry forbids. Where it makes a site's atoms differ, the largest is given. An NQR line leaves out the hyperfine field of that order, which would split it.", "The remaining notes are on the crystal's structure and ground state.", "Without a U, r²SCAN can turn an insulating sulfide or selenide with moments into a metal, as r²SCAN did GaV₄S₈ in our tests, though most such metals had no gap in HSE06 either.", "r²SCAN can give a metal moments that are too large, or that the real one lacks, and can choose the wrong order.", "r²SCAN's large moments on V made several metals' volumes over 5% too large in our tests."], "caution": "Some of these results are doubtful; see the notes after them.", "values": {"sites": {"V1": {"Vzz_1e21_V_per_m2": 2.37, "asymmetry": 0.82, "Vzz_axis": "at 43° to its shortest bond (to S)", "isotope": "51V", "quadrupole_coupling_size_MHz": 2.98, "highest_NQR_line_MHz": 0.592}, "V2": {"Vzz_1e21_V_per_m2": -4.58, "asymmetry": 0.46, "Vzz_axis": "towards a neighbouring S", "isotope": "51V", "quadrupole_coupling_size_MHz": 5.76, "highest_NQR_line_MHz": 1.21}, "V3": {"Vzz_1e21_V_per_m2": 2.1, "asymmetry": 0.31, "Vzz_axis": "at 14° to its shortest bond (to S)", "isotope": "51V", "quadrupole_coupling_size_MHz": 2.64, "highest_NQR_line_MHz": 0.561}, "S1": {"Vzz_1e21_V_per_m2": 2.15, "asymmetry": 0.44, "isotope": "33S", "quadrupole_coupling_size_MHz": 3.61, "highest_NQR_line_MHz": 1.86}, "S2": {"Vzz_1e21_V_per_m2": -1.98, "asymmetry": 0.69, "isotope": "33S", "quadrupole_coupling_size_MHz": 3.31, "highest_NQR_line_MHz": 1.78}, "S3": {"Vzz_1e21_V_per_m2": 2.02, "asymmetry": 0.89, "isotope": "33S", "quadrupole_coupling_size_MHz": 3.39, "highest_NQR_line_MHz": 1.91}}}, "structure": {"cell": {"a": 5.798, "b": 5.912, "c": 6.598, "alpha": 64.79, "beta": 64.59, "gamma": 61.47}, "sites": [["V", "1a", 0, 0, 0], ["V", "1h", 0.5, 0.5, 0.5], ["V", "2i", 0.1763, 0.1893, 0.4833], ["S", "2i", 0.0875, 0.4107, 0.7523], ["S", "2i", 0.2372, 0.9107, 0.2653], ["S", "2i", 0.4064, 0.7589, 0.7469]], "relaxed_in": "r²SCAN", "starting_structure": "a calculated one from the Alexandria database"}, "ground_state": {"method": "r²SCAN", "program": "dft", "energy_above_hull_meV_per_atom": 19, "magnetic_order": "antiferromagnetic"}, "notes_on_the_results": {"notes": ["By Löwdin's projections, V1's d orbitals hold 3.73 electrons, and dxy + dx²−y² − (dxz + dyz)/2 − dz² is +0.17, with z along the axis of Vzz; V2's d orbitals hold 3.73 electrons, and dxy + dx²−y² − (dxz + dyz)/2 − dz² is −0.30, with z along the axis of Vzz; V3's d orbitals hold 3.72 electrons, and dxy + dx²−y² − (dxz + dyz)/2 − dz² is +0.21, with z along the axis of Vzz. These counts move charge from anions to cations, so they compare only between sites with like neighbours, and to about 0.03 electron. A positive imbalance makes Vzz more positive, but uneven p orbitals, which aren't counted, often outweigh it.", "At S1, S2 and S3, a coarser mesh of k-points may change the gradient by up to a quarter, or by 0.04 × 10²¹ V/m² where it is small.", "Where the asymmetry is near 1, Vzz's sign and axis say little.", "The remaining notes are on the crystal's structure and ground state.", "The crystal's relaxation began in space group P1 with 10 atoms in the primitive cell, and ended within 0.03 Å of the higher symmetry of space group P-1."]}, "run_times": {"this_property": ["r²SCAN single point with electric field gradients, 2 runs (20 atoms, spin-polarised): 90 s (280 k-points) and 4.0 min (560 k-points) on 16 vCPUs (AMD EPYC).", "r²SCAN single point (20 atoms, 320 k-points, spin-polarised): 4.2 min on 16 vCPUs (AMD EPYC).", "Together these used 2.6 vCPU-hours."]}}